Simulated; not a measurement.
{"series": "dissociative adsorption, as the site changes (reaction: SiH₂Cl₂(g) → SiHCl₂* + H*; crystal: Si; face: (001)-2×1; cover of the other sites: none)", "what_changes": "the site", "about": "These values are gathered from the members' own records, and the series may have further members that aren't given here. A pair of members is compared in the methods that have both. The methods disagree on it if two put it in opposite orders, each by more than any stated margin, and it's otherwise too close to tell if one is within that margin. Signs are counted likewise. A percentage is null where the mean size is within the margin. Agreement between methods doesn't show that they're right.", "quantities": [{"quantity": "the barrier from the lowest earlier minimum on the surface to the saddle, in eV"}, {"quantity": "the largest rise on the whole way from the reactants to the products, any desorption included, in eV"}, {"quantity": "the saddle's energy from the gas, in eV"}, {"quantity": "the adsorption energy, in eV", "methods_and_checks": ["Plane-wave PAW DFT on slabs in the DFT code, with no zero-point terms. A learned potential proposed the structures, r²SCAN+rVV10 converged them, and any other method is a single point on those. This sort of step missed our check against measurements. Against 3 measured activation energies of hydrides' and HCl's sticking on Si(001) and Ge(001), with zero-point terms added and the lowest of our mechanisms for each, r²SCAN+rVV10 was off by 0.33 eV on average (98% of their mean size), and too low in each. On the same structures the error was 0.26 eV (77%) in HSE06-D3(BJ), 0.21 eV (62%) in rev-vdW-DF2, 0.19 eV (57%) in RPBE. An apparent activation energy of sticking is only a rough measure of the saddle's energy from the gas. RPBE has no dispersion term, so can put a state that dispersion binds, as it does a large adsorbed molecule, far too high. The methods' agreement is therefore also counted without it."], "members": [{"member": "at facing atoms of two dimer rows (bare Si and bare Si)", "note": "Its own record lists a doubt.", "r²SCAN+rVV10": -0.4, "HSE06-D3(BJ)": -0.62, "rev-vdW-DF2": -0.36, "RPBE": 0.42}, {"member": "at neighbouring atoms of two dimers in one row (bare Si and bare Si)", "note": "Its own record lists a doubt.", "r²SCAN+rVV10": -0.49, "HSE06-D3(BJ)": -0.69, "rev-vdW-DF2": -0.49, "RPBE": 0.27}, {"member": "at the two atoms of one dimer (bare Si and bare Si)", "note": "Its own record lists a doubt.", "r²SCAN+rVV10": -0.49, "HSE06-D3(BJ)": -0.68, "rev-vdW-DF2": -0.49, "RPBE": 0.27}], "agreement": {"margin": 0.03, "all methods but RPBE": {"on_each_member's_sign": {"agree": 3, "disagree": 0}, "on_each_pair's_order": {"agree": 2, "disagree": 0, "too_close_to_tell": 1}}, "all methods": {"on_each_member's_sign": {"agree": 0, "disagree": 3}, "on_each_pair's_order": {"agree": 2, "disagree": 0, "too_close_to_tell": 1}}, "HSE06-D3(BJ) against r²SCAN+rVV10": {"on_each_member's_sign": {"agree": 3, "disagree": 0}, "on_each_pair's_order": {"agree": 2, "disagree": 0, "too_close_to_tell": 1}, "mean_difference": -0.203, "mean_absolute_difference_as_percent_of_the_mean_size": 44.2, "mean_absolute_difference_in_changes_between_members_as_percent_of_their_mean_size": 33.3}, "rev-vdW-DF2 against r²SCAN+rVV10": {"on_each_member's_sign": {"agree": 3, "disagree": 0}, "on_each_pair's_order": {"agree": 2, "disagree": 0, "too_close_to_tell": 1}, "mean_difference": 0.0133, "mean_absolute_difference_as_percent_of_the_mean_size": 2.9, "mean_absolute_difference_in_changes_between_members_as_percent_of_their_mean_size": 44.4}, "RPBE against r²SCAN+rVV10": {"on_each_member's_sign": {"agree": 0, "disagree": 3}, "on_each_pair's_order": {"agree": 2, "disagree": 0, "too_close_to_tell": 1}, "mean_difference": 0.78, "mean_absolute_difference_as_percent_of_the_mean_size": 169.6, "mean_absolute_difference_in_changes_between_members_as_percent_of_their_mean_size": 66.7}}}, {"quantity": "the reaction energy, in eV", "methods_and_checks": ["Plane-wave PAW DFT on slabs in the DFT code, with no zero-point terms. A learned potential proposed the structures, r²SCAN+rVV10 converged them, and any other method is a single point on those. This sort of step missed our check against measurements. Against 3 measured activation energies of hydrides' and HCl's sticking on Si(001) and Ge(001), with zero-point terms added and the lowest of our mechanisms for each, r²SCAN+rVV10 was off by 0.33 eV on average (98% of their mean size), and too low in each. On the same structures the error was 0.26 eV (77%) in HSE06-D3(BJ), 0.21 eV (62%) in rev-vdW-DF2, 0.19 eV (57%) in RPBE. An apparent activation energy of sticking is only a rough measure of the saddle's energy from the gas. RPBE has no dispersion term, so can put a state that dispersion binds, as it does a large adsorbed molecule, far too high. The methods' agreement is therefore also counted without it."], "members": [{"member": "at facing atoms of two dimer rows (bare Si and bare Si)", "note": "Its own record lists a doubt.", "r²SCAN+rVV10": -2.19, "HSE06-D3(BJ)": -2.25, "rev-vdW-DF2": -1.78, "RPBE": -1.24}, {"member": "at neighbouring atoms of two dimers in one row (bare Si and bare Si)", "note": "Its own record lists a doubt. In RPBE another of its products lies lower.", "r²SCAN+rVV10": -2.36, "HSE06-D3(BJ)": -2.45, "rev-vdW-DF2": -1.97, "RPBE": -1.3}, {"member": "at the two atoms of one dimer (bare Si and bare Si)", "note": "Its own record lists a doubt. In RPBE another of its products lies lower.", "r²SCAN+rVV10": -2.47, "HSE06-D3(BJ)": -2.61, "rev-vdW-DF2": -2.27, "RPBE": -1.6}], "agreement": {"margin": 0.03, "all methods but RPBE": {"on_each_member's_sign": {"agree": 3, "disagree": 0}, "on_each_pair's_order": {"agree": 3, "disagree": 0}}, "all methods": {"on_each_member's_sign": {"agree": 3, "disagree": 0}, "on_each_pair's_order": {"agree": 3, "disagree": 0}}, "HSE06-D3(BJ) against r²SCAN+rVV10": {"on_each_member's_sign": {"agree": 3, "disagree": 0}, "on_each_pair's_order": {"agree": 3, "disagree": 0}, "mean_difference": -0.0967, "mean_absolute_difference_as_percent_of_the_mean_size": 4.1, "mean_absolute_difference_in_changes_between_members_as_percent_of_their_mean_size": 28.6}, "rev-vdW-DF2 against r²SCAN+rVV10": {"on_each_member's_sign": {"agree": 3, "disagree": 0}, "on_each_pair's_order": {"agree": 3, "disagree": 0}, "mean_difference": 0.333, "mean_absolute_difference_as_percent_of_the_mean_size": 14.2, "mean_absolute_difference_in_changes_between_members_as_percent_of_their_mean_size": 75.0}, "RPBE against r²SCAN+rVV10": {"on_each_member's_sign": {"agree": 3, "disagree": 0}, "on_each_pair's_order": {"agree": 3, "disagree": 0}, "mean_difference": 0.96, "mean_absolute_difference_as_percent_of_the_mean_size": 41.0, "mean_absolute_difference_in_changes_between_members_as_percent_of_their_mean_size": 67.9}}}]}